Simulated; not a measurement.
{"reaction": "Ir(iPr-amd)(cod) → Ir(iPr-amd) + cod", "what": "Loss of cod from (1,5-cyclooctadiene)(N,N'-diisopropylacetamidinato)iridium as a neutral molecule, in the gas", "ligands": {"iPr-amd": "N,N'-diisopropylacetamidinato", "cod": "1,5-cyclooctadiene"}, "about": "Each species is calculated as one uncharged molecule in vacuum, in its lowest form found, whatever its form in a real solid, liquid or vapour. Molecules are chosen to fill series, and some have never been made.", "series": ["Loss of cod from Ir(cod)Z as a neutral molecule, in the gas"], "method": {"program": "The DFT code, in Gaussian basis sets, with all electrons and scalar relativity (X2C).", "structures": "Shapes, conformers and spins were searched with the learned potential OrbMol-v2. The lowest few of each spin were then relaxed in PBE0-D3(BJ), which also gave the harmonic vibrations. That used x2c-TZVPPall on C and H, and the energies' basis on other atoms.", "energies": "Single points on those structures, each with a search for lower electronic states, in x2c-TZVPPall (quadruple zeta from K on) with added diffuse functions, and with no counterpoise correction. Open shells are unrestricted, and so is a singlet where that lowers it. Each species has the spin that is lowest in ωB97M-V, which is the main method. ωB97M(2) is a double hybrid. Its second-order term can fail badly for a partly filled d shell, above all in the first row.", "thermal_terms": "An ideal gas at 1 bar, of rigid rotors with PBE0-D3(BJ)'s unscaled harmonic vibrations. The entropy of modes under about 100 cm⁻¹ is damped by Grimme's formula. Only one conformer counts, so entropies and free energies of floppy molecules are rough. All the methods share these terms, and the spin–orbit shift.", "charges_and_bond_orders": "Intrinsic charges and spin populations come from the DFT code's own form of intrinsic atomic orbitals, and bond orders are Wiberg–Mayer indices in similar orbitals.", "spin_orbit_coupling": "Its shift is that of self-consistent two-component PBE0, in a triple-zeta basis with spin–orbit core potentials on heavy atoms. A light degenerate radical has its first-order lowering instead, and a free F, Cl or Br atom has its hydride's shift plus that lowering (an atom's from the DFT code's built-in PBE atom)."}, "check_against_measurements": "This reaction counts as unchecked, as the check had too few cases like it. On 25 measured binding enthalpies of neutral ligands (mostly CO on transition metals, and amines and ethers on group 13), ωB97M-V is off by a mean of 13 kJ/mol (12%), and misses the marks that were set beforehand.", "check_of_the_search": "Of 139 random reactions that were searched again, with 2.5 times the effort and other random starts, 0 of 263 species and 2 of 32 saddles came out over 4 kJ/mol lower. The largest fall in a barrier was 41 kJ/mol (13%). The reaction enthalpies moved by a mean of 0.1 kJ/mol (0.04%). That leaves out 1 whose repeat hadn't ended.", "products_less_reactants": {"enthalpy_at_298_K_kJ_per_mol": {"ωB97M-V": 461.7, "PBE0-D3(BJ)": 479.4, "r²SCAN-D4": 482.6, "ωB97M(2)": 500.8}, "agreement": "The 4 values agree on its sign. They span 39 kJ/mol, or 8% of ωB97M-V's.", "its_parts_kJ_per_mol": {"ωB97M-V electronic energy": 478.1, "spin–orbit shift": -10.6, "PBE0-D3(BJ) zero-point energy": -10.0, "heating to 298 K": 4.2}, "PBE0-D3(BJ)_entropy_at_298_K_J_per_mol_K": 235, "ωB97M-V_Gibbs_energy_at_1_bar_kJ_per_mol": {"298 K": 392, "500 K": 344, "700 K": 298}, "D3(BJ)_dispersion's_part_of_PBE0's_value_kJ_per_mol": 36.2}, "the_broken_bond_in_PBE0-D3(BJ)": {"ligand": "cod", "binds": "by 4 of its 4 possible donor atoms", "distances_Å": {"Ir–C": [2.088, 2.094, 2.105, 2.116]}, "sum_of_those_bonds'_orders": 2.3, "ligand's_intrinsic_charge_e": -0.33, "ligand's_Bader_charge_e": -0.26, "electronic_energy_to_part_the_unrelaxed_fragments_kJ_per_mol": 654, "their_relaxation_afterwards_kJ_per_mol": {"the rest": -26, "the ligand": -131}}, "ceilings_on_the_rate": {"method": "A rough ceiling, as no path was searched: the equilibrium constant, times the rate at which the two products would rejoin if every collision of hard spheres 5 Å across did so, and at most kT/h. A barrier to rejoining, a change of spin or the need to line up makes the real rate lower, perhaps by powers of ten. It's the forward rate alone, in the high-pressure limit, so a small molecule at a reactor's pressure can be far slower, and a surface far faster. The rates aren't checked against measurements, and an error of 10 kJ/mol changes one 8-fold at 300 °C. The methods share their entropies, whose error can be tenfold too, and isn't in the spread.", "200 °C": {"log10_of_the_rate_per_s": {"ωB97M-V": -29.1, "PBE0-D3(BJ)": -31.0, "r²SCAN-D4": -31.4, "ωB97M(2)": -33.4}, "spread_across_methods_in_powers_of_ten": 4.3, "in_ωB97M-V": {"set_by": "the products' parting", "ΔH_kJ_per_mol": 460, "log10_of_the_prefactor_of_exp(−ΔH/RT)_per_s": 21.7}}, "300 °C": {"log10_of_the_rate_per_s": {"ωB97M-V": -20.3, "PBE0-D3(BJ)": -21.9, "r²SCAN-D4": -22.2, "ωB97M(2)": -23.8}, "spread_across_methods_in_powers_of_ten": 3.6, "in_ωB97M-V": {"set_by": "the products' parting", "ΔH_kJ_per_mol": 459, "log10_of_the_prefactor_of_exp(−ΔH/RT)_per_s": 21.6}}, "400 °C": {"log10_of_the_rate_per_s": {"ωB97M-V": -14.1, "PBE0-D3(BJ)": -15.5, "r²SCAN-D4": -15.7, "ωB97M(2)": -17.1}, "spread_across_methods_in_powers_of_ten": 3.0, "in_ωB97M-V": {"set_by": "the products' parting", "ΔH_kJ_per_mol": 457, "log10_of_the_prefactor_of_exp(−ΔH/RT)_per_s": 21.4}}}, "species": [{"species": "Ir(iPr-amd)(cod)", "name": "(1,5-cyclooctadiene)(N,N'-diisopropylacetamidinato)iridium", "formula": "C16H29IrN2", "spin": "singlet", "spins_tried": ["singlet", "triplet"], "starts_relaxed": {"by the learned potential": 58, "by DFT, until clearly higher": 2}, "in_PBE0-D3(BJ)": {"bonds_to_the_centre": [{"ligand": "iPr-amd", "count": 1, "binds": "by 2 of its 2 possible donor atoms", "distances_Å": {"Ir–N": [2.084, 2.086]}, "sum_of_those_bonds'_orders": 0.87, "ligand's_intrinsic_charge_e": -0.33}, {"ligand": "cod", "count": 1, "binds": "by 4 of its 4 possible donor atoms", "distances_Å": {"Ir–C": [2.088, 2.094, 2.105, 2.116]}, "sum_of_those_bonds'_orders": 2.3, "ligand's_intrinsic_charge_e": -0.33}], "angles_degrees": {"N–Ir–N": [63], "N–Ir–cod": [148, 149]}, "centre's_charge_e": {"intrinsic": 0.66, "Bader": 0.7}, "dipole_moment_D": 2.47, "highest_filled_level_eV": -5.33, "orbital_gap_eV": 4.67, "zero_point_energy_kJ_per_mol": 1124.8, "entropy_at_298_K_J_per_mol_K": 620, "strongest_harmonic_infrared_bands_[cm⁻¹,km/mol]": [[1546, 175], [1569, 235], [3018, 104], [3066, 105], [3128, 109]], "atoms_Å": "Ir 0.000 0.000 0.000; C -1.549 -3.059 -1.508; C -0.164 -3.204 -0.904; C 0.894 -3.361 -1.989; N 0.125 -2.080 -0.045; C 0.972 -2.115 0.973; C 1.720 -3.322 1.441; N 1.076 -0.916 1.534; C 2.108 -0.594 2.492; C 3.410 -0.206 1.799; C 1.643 0.510 3.425; H -1.816 -3.957 -2.069; H -2.295 -2.900 -0.728; H -1.586 -2.211 -2.193; H -0.173 -4.119 -0.298; H 0.944 -2.455 -2.597; H 1.882 -3.524 -1.555; H 0.664 -4.203 -2.645; H 1.580 -3.459 2.514; H 2.789 -3.195 1.265; H 1.394 -4.223 0.928; H 2.303 -1.482 3.107; H 3.248 0.667 1.164; H 4.187 0.036 2.528; H 3.778 -1.013 1.163; H 0.686 0.254 3.880; H 1.524 1.448 2.879; H 2.375 0.676 4.217; C 0.379 1.677 -2.457; C 0.578 2.694 -1.328; C 0.622 2.011 0.025; C -0.516 1.844 0.849; C -1.909 2.282 0.484; C -2.301 1.819 -0.921; C -1.606 0.522 -1.274; C -0.392 0.466 -1.997; H -0.106 2.145 -3.324; H 1.356 1.331 -2.801; H 1.510 3.240 -1.489; H -0.214 3.446 -1.339; H 1.583 2.075 0.530; H -0.347 1.788 1.921; H -2.593 1.839 1.211; H -2.015 3.370 0.583; H -2.062 2.585 -1.662; H -3.382 1.678 -0.973; H -2.268 -0.335 -1.355; H -0.223 -0.417 -2.610"}}, {"species": "Ir(iPr-amd)", "name": "(N,N'-diisopropylacetamidinato)iridium", "formula": "C8H17IrN2", "spin": "singlet", "spins_tried": ["singlet", "triplet", "quintet"], "electronic_energies_of_other_low_spins_over_this_one_kJ_per_mol": {"triplet": {"ωB97M-V": 23.5, "PBE0-D3(BJ)": 25.4, "r²SCAN-D4": 20.3, "ωB97M(2)": 38.1}}, "starts_relaxed": {"by the learned potential": 74, "by DFT, until clearly higher": 5}, "in_PBE0-D3(BJ)": {"bonds_to_the_centre": [{"ligand": "iPr-amd", "count": 1, "binds": "by 2 of its 2 possible donor atoms", "distances_Å": {"Ir–N": [1.962, 1.963]}, "sum_of_those_bonds'_orders": 1.57, "ligand's_intrinsic_charge_e": -0.01}], "angles_degrees": {"N–Ir–N": [65]}, "centre's_charge_e": {"intrinsic": 0.01, "Bader": 0.22}, "dipole_moment_D": 2.63, "highest_filled_level_eV": -4.4, "orbital_gap_eV": 3.03, "zero_point_energy_kJ_per_mol": 640.1, "entropy_at_298_K_J_per_mol_K": 506, "strongest_harmonic_infrared_bands_[cm⁻¹,km/mol]": [[1360, 61], [1454, 106], [1559, 355], [3045, 74], [3126, 145]], "atoms_Å": "Ir 0.000 0.000 0.000; C 2.337 1.439 2.398; C 2.747 0.303 1.470; C 2.680 -1.042 2.172; N 1.922 0.274 0.289; C 2.103 0.945 -0.838; C 3.332 1.657 -1.273; N 0.953 0.856 -1.487; C 0.518 1.617 -2.628; C -0.391 0.764 -3.494; C -0.169 2.906 -2.196; H 2.451 2.407 1.908; H 1.285 1.328 2.672; H 2.940 1.435 3.309; H 3.781 0.472 1.143; H 2.983 -1.846 1.501; H 1.655 -1.242 2.494; H 3.323 -1.052 3.054; H 3.341 2.683 -0.895; H 3.390 1.697 -2.360; H 4.222 1.151 -0.899; H 1.411 1.873 -3.212; H -0.709 1.314 -4.382; H -1.283 0.481 -2.930; H 0.114 -0.151 -3.804; H -0.533 3.463 -3.062; H 0.514 3.544 -1.633; H -1.015 2.672 -1.547"}}, {"species": "cod", "name": "1,5-cyclooctadiene", "formula": "C8H12", "smiles": "C1=C\\CC/C=C\\CC/1", "spin": "singlet"}], "run_times": ["search over shapes, conformers and spins, with the learned potential OrbMol-v2, 3 runs (20 to 48 atoms): 30 to 897 s each on 4 vCPUs (AMD EPYC).", "PBE0-D3(BJ) relaxations and vibrations, in the DFT code (48 atoms): 835 s on 32 vCPUs (AMD EPYC).", "single points in four functionals, with PBE0's charges and bond orders, in the DFT code (48 atoms): 505 s on 32 vCPUs (AMD EPYC).", "PBE0-D3(BJ) relaxations and vibrations, in the DFT code (28 atoms): 1,961 s on 16 vCPUs (AMD EPYC).", "single points in four functionals, with PBE0's charges and bond orders, in the DFT code, 2 runs (28 atoms): 452 to 1,298 s each on 16 vCPUs (AMD EPYC).", "PBE0-D3(BJ) relaxations and vibrations, in the DFT code (20 atoms): 44 s on 8 vCPUs (AMD EPYC).", "single points in four functionals, with PBE0's charges and bond orders, in the DFT code (20 atoms): 51 s on 8 vCPUs (AMD EPYC).", "PBE0 single points without and with spin–orbit coupling, in the DFT code (48 atoms): 73 s on 16 vCPUs (AMD EPYC).", "PBE0 single points without and with spin–orbit coupling, in the DFT code, 2 runs (20 to 28 atoms): 7 to 294 s each on 8 vCPUs (AMD EPYC).", "PBE0-D3(BJ) single points of the two unrelaxed fragments, in the DFT code (28 atoms): 139 s on 16 vCPUs (AMD EPYC)."]}